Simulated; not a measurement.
{"formula": "Ba2Zr7O16", "space_group": "R-3", "property": "doping limits", "method": {"name": "r²SCAN supercells of the charged native defects, at one k-point, corrected for their size, and set against HSE06's band edges", "program": "VASP 6.6.1, with our DFT code for the band edges and the permittivity, and pydefect 0.10.1 for the correction", "known_error": "Where two crystals' limits differed by 0.75 eV or more, the one with the lower value had reached the higher measured carrier density in 26 of 26 p-type pairs, mostly against three oxides, and 36 of 47 n-type ones, and in wide gaps the limits can be too hopeful by 0.7 eV or more."}, "notes": ["The limits are from vacancies of Ba, Zr and O; interstitial Ba, Zr and O; the antisites O on Ba, O on Zr, Ba on O, Zr on O, Zr on Ba and Ba on Zr. Of the sites of O, only three were calculated. Net charges are in brackets, with any spin. With its electrons paired, each is taken at its usual charges, or, if it has none, at growing charges of both signs, up to one that is too great for it, and beyond 4 only as far as its ions' full charges lead. Unpaired electrons are tried where one of those states has a level for them. A listed state needn't be the defect's stable one anywhere in the gap, and at a high charge may include carriers that the host traps beside it. The supercell has 75 atoms, and its images lie 9.8 Å apart. There, at one mean-value k-point, away from Γ, VASP relaxed 107 defect structures with PBEsol, and then, with r²SCAN, each defect's best at each charge that it held. A relaxation stops, often at its first step in the second functional, once it is predicted to gain under 4 meV more in the first or 8 meV in the second, and that gain is counted. One that runs out of steps may have up to 50 meV left. The size correction (after Kumagai and Oba) uses a static permittivity of 21 to 24 by axis.", "A limit is the Fermi level at which the first of these native defects costs nothing, and says nothing of whether a dopant dissolves or is shallow.", "The remaining notes are on the crystal's structure and ground state.", "The gap in r²SCAN is typically 20 to 30% too narrow, by our tests."], "values": {"host_band_gap_eV": 5.42, "p_type_limit_above_valence_band_eV": 1.72, "n_type_limit_below_conduction_band_eV": 0.5, "growth_for_these_limits": "the best for each doping"}, "structure": {"cell": {"a": 6.479, "c": 27.197}, "sites": [["Ba", "6c", 0, 0, 0.3337], ["Zr", "3a", 0, 0, 0], ["Zr", "18f", 0.0021, 0.3689, 0.8837], ["O", "6c", 0, 0, 0.2342], ["O", "6c", 0, 0, 0.4315], ["O", "18f", 0.0054, 0.2693, 0.9551], ["O", "18f", 0.0132, 0.2889, 0.1374]], "relaxed_in": "r²SCAN", "starting_structure": "a calculated one from the Materials Project"}, "ground_state": {"method": "r²SCAN", "program": "our DFT code", "energy_above_hull_meV_per_atom": 34, "magnetic_order": "none"}, "notes_on_the_results": {"notes": ["Aligned by the mean electrostatic potential, HSE06's valence-band top lies 0.71 eV below r²SCAN's, and its conduction-band bottom 0.41 eV above r²SCAN's, whose gap is 4.30 eV with the supercell's settings. HSE06 can make a gap this wide too narrow, and both limits too hopeful. In our tests the limits were up to 0.7 eV too hopeful in main-group oxides and nitrides, and the gaps fell shortest in salts, while those of titanates and a tantalate were about right. The chemical potentials are bounded by the crystal's competing phases, calculated in our DFT code with r²SCAN at 0 K, and by O₂ at 1000 K and 1 bar, with free energies from CODATA and the NIST-JANAF tables. Any lower form of its own formula is ignored. These energies put the crystal 34 meV per atom above its competing phases of other formulas, so it is taken as level with them, which narrows the chemical potentials' range or fixes them.", "p-type limit: 1.72 eV, counted from the valence-band top into the gap. With the Fermi level there, Zr on Ba (2+) costs nothing. This is with chemical potentials, counted from the elements at 0 K, of −5.65 eV for Ba, −9.03 eV for Zr and −1.10 eV for O, in equilibrium with O₂ gas at 1000 K and 1 bar, solid ZrO₂ from the Materials Project and solid BaZrO₃ from the Materials Project.", "In that growth, with the Fermi level at the valence-band top, the formation energies, in the order in which the donors would pin it, are −3.44 eV for Zr on Ba (2+), −2.39 eV for the O vacancy (2+), −3.59 eV for interstitial Zr (4+), −5.28 eV for Zr on O (6+), −2.10 eV for Zr on O (5+, spin 1/2), 0.11 eV for interstitial Zr (3+, spin 1/2), 1.08 eV for Ba on O (4+), 2.04 eV for Zr on O (4+), 1.65 eV for O on Ba (3+, spin 1/2), 4.54 eV for O on Zr (4+, spin 1), 2.34 eV for O on Ba (2+), 1.30 eV for the O vacancy (+, spin 1/2), 4.66 eV for Ba on O (3+, spin 1/2), 5.36 eV for O on Zr (3+, spin 1/2), 3.83 eV for interstitial Ba (2+), 5.79 eV for Zr on O (3+, spin 1/2), 5.68 eV for O on Zr (2+), 3.03 eV for O on Ba (+, spin 1/2), 8.16 eV for Ba on O (2+), 9.57 eV for Zr on O (2+, spin 1), 6.06 eV for O on Zr (+, spin 1/2), 8.86 eV for interstitial Ba (+, spin 1/2), 13.22 eV for Ba on O (+, spin 1/2) and 13.71 eV for Zr on O (+, spin 1/2). Zr on Ba (2+) has 7 O at 2.18 to 2.35 Å, where Ba had 8 O at 2.66 to 2.71 Å (of which 1 O is now 3.24 Å away), and lies 0.3 Å off the site.", "n-type limit: 0.50 eV, counted from the conduction-band bottom into the gap. With the Fermi level there, the Ba vacancy (2−) costs nothing. This is with chemical potentials, counted from the elements at 0 K, of −1.34 eV for Ba, −0.39 eV for Zr and −5.42 eV for O, in equilibrium with solid ZrO₂ from the Materials Project, solid BaZrO₃ from the Materials Project and solid ZrO (structure by analogy). The limit depends on how stable solid ZrO really is, for which only a predicted structure was used.", "In that growth, with the Fermi level at the conduction-band bottom, the formation energies, in the order in which the acceptors would pin it, are −0.99 eV for the Ba vacancy (2−), −0.61 eV for O on Ba (4−), 0.61 eV for the Zr vacancy (4−), 0.32 eV for interstitial O (2−), 1.55 eV for O on Zr (6−), 2.42 eV for O on Ba (3−, spin 1/2), 1.81 eV for Ba on Zr (2−), 4.89 eV for O on Zr (5−, spin 1/2), 4.22 eV for the Zr vacancy (3−, spin 1/2), 7.39 eV for O on Zr (4−), 9.05 eV for Ba on O (4−), 5.27 eV for O on Ba (2−), 8.64 eV for Ba on O (3−, spin 1/2), 10.00 eV for O on Zr (3−, spin 1/2), 3.46 eV for interstitial O (−, spin 1/2), 7.08 eV for Zr on O (2−, spin 1), 4.17 eV for the Ba vacancy (−, spin 1/2), 9.62 eV for Ba on O (2−), 5.74 eV for Ba on Zr (−, spin 1/2), 13.04 eV for O on Zr (2−), 9.12 eV for O on Ba (−, spin 1/2), 10.11 eV for Ba on O (−, spin 1/2) and 16.61 eV for O on Zr (−, spin 1/2). Where a defect costs more at a greater charge, by these energies it never takes that charge with the Fermi level in the gap. Around the Ba vacancy (2−), its 8 nearest O (at first 2.66 to 2.71 Å away) move about 0.15 Å outwards.", "O on Ba (4+) is left out, since it doesn't hold that charge here, and takes electrons from the valence band or from distant atoms. Zr on O (4−), Zr on O (−) and Zr on O (3−) are left out, since each doesn't hold that charge here, and gives electrons to the conduction band or to distant atoms. Whether a defect holds a charge was tested only in PBEsol or r²SCAN, so a state that is left out might be held with the Fermi level between r²SCAN's band edge and HSE06's. A hole or an electron in a wide orbital that is made of a band's own states is taken to move with that band's edge from r²SCAN to HSE06. The formation energies above include that change, which is 0.41 eV for interstitial Ba (+, spin 1/2), 0.41 eV for Ba on O (+, spin 1/2), 0.71 eV for the Ba vacancy (−, spin 1/2), 0.82 eV for Ba on O (4−) and 0.41 eV for Ba on O (3−, spin 1/2)."]}, "run_times": {"this_property": ["Our DFT code, r²SCAN single point (25 atoms, 32 k-points): 13 s on 4 vCPUs (Intel Xeon Platinum 8259CL).", "Our DFT code, HSE06 single point with band energies (25 atoms, 25 k-points, bands at 4 k-points): 82 s on 16 vCPUs (AMD EPYC).", "Our DFT code, r²SCAN single point with band energies (25 atoms, 81 k-points, bands at 4 k-points): 16 s on 4 vCPUs (AMD EPYC).", "Our DFT code, r²SCAN DFPT Γ-point phonons, permittivity and Born charges with their ground state (25 atoms, 32 k-points, further k-points of its own for the field's response): 55 s on 16 vCPUs (Intel Xeon).", "pydefect, finite-size charge corrections, 157 runs: 2 to 4 s each on 4 vCPUs (AMD EPYC), summing to 6.4 min.", "Its runs, timed or not, include those on the perfect crystal, and any on an element, but not those behind its hull of competing phases."]}}